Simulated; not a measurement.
{"formula": "As2O5", "space_group": "P2_12_12_1", "property": "Seebeck coefficient against doping and temperature", "of": {"carriers": "holes"}, "method": {"name": "Boltzmann equation at a constant relaxation time, on r²SCAN's bands with spin–orbit coupling", "program": "The DFT code and BoltzTraP2 26.3.1", "known_error": "In our only tests with gaps over 1 eV in r²SCAN, on three oxides and TiCoSb, whose gaps reach 2.2 eV, it fell short of all 14 measured coefficients, typically by a third. Our checks add no k-points between the lines that a note describes, so a value can occasionally be off by several times what they show, above all where many bands cross near an edge, as in a supercell."}, "notes": ["Each mass is that of one parabolic band with as many holes and the same conductivity or Seebeck coefficient.", "The values without an axis are for grains of all orientations side by side.", "While one sign of carrier conducts, the coefficient depends on how the relaxation time changes with energy, and not on its length. The second set of values has scattering in proportion to the density of states, which in doped crystals missed measurements by more, nearly always falling short, and sometimes had the wrong sign.", "Doping only moves the Fermi level in the static crystal's bands, which is crude at 10²¹ per cm³. Phonon drag and polarons are left out, and whether the crystal can be so doped or so heated isn't calculated.", "The remaining notes are on the crystal's structure and ground state.", "The gap in r²SCAN is typically 20 to 30% too narrow, by our tests."], "caution": "Some of these results are doubtful; see the notes after them.", "structure": {"cell": {"a": 4.643, "b": 8.49, "c": 8.692}, "sites": [["As", "4a", 0.1156, 0.0326, 0.284], ["As", "4a", 0.1221, 0.6528, 0.902], ["O", "4a", 0.0492, 0.0049, 0.4748], ["O", "4a", 0.0965, 0.3161, 0.5408], ["O", "4a", 0.1392, 0.1088, 0.7538], ["O", "4a", 0.1755, 0.52, 0.3306], ["O", "4a", 0.2109, 0.2233, 0.2525]], "relaxed_in": "r²SCAN", "starting_structure": "a measured one from the Crystallography Open Database"}, "values": {"net_doping_per_cm3": [1e+18, 1e+19, 1e+20, 1e+21], "seebeck_coefficient_microvolt_per_K": {"300 K": [749, 551, 353, 158], "600 K": [799, 601, 402, 202], "900 K": [819, 620, 422, 220]}, "seebeck_coefficient_with_scattering_by_density_of_states_microvolt_per_K": {"300 K": [735, 537, 341, 164], "600 K": [820, 621, 423, 228], "900 K": [843, 644, 446, 246]}, "seebeck_coefficient_by_axis_microvolt_per_K": {"a": {"300 K": [761, 563, 365, 170], "600 K": [810, 612, 413, 212], "900 K": [827, 628, 430, 227]}, "b": {"300 K": [725, 527, 328, 125], "600 K": [757, 559, 360, 155], "900 K": [778, 579, 380, 177]}, "c": {"300 K": [706, 508, 309, 109], "600 K": [746, 548, 349, 145], "900 K": [768, 570, 371, 168]}}, "conductivity_over_relaxation_time_1e18_per_ohm_m_s": {"300 K": [0.0039, 0.039, 0.39, 3.7], "600 K": [0.0035, 0.035, 0.35, 3.4], "900 K": [0.0032, 0.032, 0.32, 3.1]}, "conductivity_over_relaxation_time_by_axis_1e18_per_ohm_m_s": {"a": {"300 K": [0.0087, 0.087, 0.87, 8.7], "600 K": [0.0085, 0.085, 0.85, 8.5], "900 K": [0.0082, 0.082, 0.82, 8.1]}, "b": {"300 K": [0.0015, 0.015, 0.14, 1.3], "600 K": [0.00099, 0.0099, 0.098, 0.86], "900 K": [0.00075, 0.0075, 0.074, 0.66]}, "c": {"300 K": [0.0016, 0.016, 0.16, 1.3], "600 K": [0.00098, 0.0098, 0.096, 0.81], "900 K": [0.0007, 0.007, 0.069, 0.61]}}, "fermi_level_below_the_valence_band_top_eV": {"300 K": [-0.17, -0.11, -0.05, 0.03], "600 K": [-0.38, -0.26, -0.14, -0.01], "900 K": [-0.6, -0.42, -0.24, -0.05]}, "conductivity_mass_in_electron_masses": {"300 K": [7.2, 7.2, 7.2, 7.6], "600 K": [8.0, 8.0, 8.1, 8.3], "900 K": [8.7, 8.7, 8.8, 9.0]}, "seebeck_mass_in_electron_masses": {"300 K": [7.2, 7.2, 7.2, 6.6], "600 K": [5.3, 5.3, 5.3, 4.9], "900 K": [4.1, 4.1, 4.1, 3.8]}, "highest_power_factor_over_relaxation_time_1e10_W_per_m_K2_s": {"300 K": 9.4, "600 K": 14, "900 K": 15}, "doping_at_that_power_factor_per_cm3": {"300 K": 8e+20, "600 K": 1e+21, "900 K": 1e+21}, "seebeck_coefficient_at_that_power_factor_microvolt_per_K": {"300 K": 174, "600 K": 202, "900 K": 220}, "gap_of_these_bands_eV": 2.52}, "ground_state": {"method": "r²SCAN", "program": "dft", "energy_above_hull_meV_per_atom": 0, "magnetic_order": "none"}, "notes_on_the_results": {"notes": ["The holes are so heavy that they may hop rather than move in bands, which the calculation assumes.", "The bands have a gap of 2.52 eV, against a gap of 2.52 eV without spin–orbit coupling.", "Within 0.3 eV of their top, the valence bands have maxima at Γ (one valley) and at the zone-boundary point k = (0, 0.5, 0.5) (one valley, 0.04 eV lower). Here k is in the reciprocal axes of the conventional cell. Valleys with a barrier of under 15 meV between them count as one. Where two bands cross, the interpolation can make the crossing look like a valley.", "The sums count the calculated bands' states within 1.2 eV of the band edges, with BoltzTraP2's limit on the Fermi function's argument (fd._FD_XMAX) set to 60. For the second set, our script finds the mean squared velocity at each energy in bins of 0.005 meV, on up to eight randomly shifted k-meshes.", "BoltzTraP2 interpolated the bands from 246 k-points that symmetry leaves distinct, and misses further points near the edges by about 1 meV. The crystal's lattice planes lie up to 8.7 Å apart, so each k-point near a band edge was put on a line of 12 across the zone, at right angles to those planes. As a check, the sums were repeated with lines of half as many, and with a Fourier series that is smoother from one line to the next, each time with other random shifts. That changes the given tables of Seebeck coefficients and conductivities by 3% or less, with a coefficient's size taken as at least 86 μV/K and at most 500.", "The highest power factor is sought among the dopings of 10¹⁷ to 10²¹ per cm³ that give the coefficient the carriers' own sign, and leave the Fermi level within 0.5 eV of the gap. At 600 and 900 K it is still rising at one of those limits."]}, "run_times": {"this_property": ["r²SCAN+SOC single point with band energies, 3 runs (28 atoms, 45 k-points): from 35 s (bands at 28 k-points) to 83 s (bands at 49 k-points) on 16 vCPUs (AMD EPYC), summing to 2.7 min.", "r²SCAN+SOC single point with band energies (28 atoms, 45 k-points, bands at 170 k-points): 7.4 min on 16 vCPUs (Intel Xeon).", "BoltzTraP2, band interpolation and Boltzmann transport, 3 runs (28 atoms, 28 bands): from 23 s (246 irreducible k-points) to 26 s (176 irreducible k-points) on 4 vCPUs (Intel Xeon), summing to 73 s.", "BoltzTraP2, band interpolation and search for valleys (28 atoms, 28 bands, 82 irreducible k-points): 2 s on 4 vCPUs (AMD EPYC).", "Together these used 2.8 vCPU-hours."]}}